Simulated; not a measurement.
{"formula": "TlLaGeS4", "space_group": "P2_1/m", "property": "spin–orbit splittings at the band edges", "method": {"name": "r²SCAN with spin–orbit coupling", "program": "dft", "known_error": "In our tests on 11 semiconductors with no atom heavier than tellurium, r²SCAN's split-off energies were typically 5% under the measured ones (in Carrier and Wei, arXiv:cond-mat/0403409), while its gaps are usually too narrow, and its spin splittings have had only one test against measurement (Sakano et al., arXiv:1205.3005)."}, "notes": ["The bands, and so the gap, were made self-consistent with spin–orbit coupling, with no atom moved.", "The crystal has an inversion, which with time reversal keeps every level twofold, so no band's spins are split.", "Coordinates of k are in the reciprocal axes of the conventional cell.", "The remaining notes are on the crystal's structure and ground state.", "The gap in r²SCAN+rVV10 is typically 20 to 30% too narrow, by our tests."], "structure": {"cell": {"a": 6.663, "b": 6.61, "c": 8.598, "beta": 107.6}, "sites": [["Tl", "2e", 0.2347, 0.25, 0.4331], ["La", "2e", 0.2623, 0.25, 0.9426], ["Ge", "2e", 0.713, 0.25, 0.8089], ["S", "2e", 0.9032, 0.25, 0.0716], ["S", "2e", 0.909, 0.25, 0.6462], ["S", "4f", 0.5054, 0.0092, 0.2285]], "relaxed_in": "r²SCAN+rVV10", "starting_structure": "a calculated one from the Alexandria database"}, "values": {"r²SCAN_gap_without_the_coupling_eV": 2.34, "r²SCAN_gap_with_the_coupling_eV": 2.3, "valence_top_at": "Γ", "conduction_bottom_at": "zone-boundary point k = (0.5, 0, −0.5)", "valence_spin_splitting_meV": 0, "valence_spin_splitting_coefficient_α_eV_Å": 0, "conduction_spin_splitting_meV": 0, "conduction_spin_splitting_coefficient_α_eV_Å": 0}, "ground_state": {"method": "r²SCAN+rVV10", "program": "dft", "energy_above_hull_meV_per_atom": 0, "magnetic_order": "none"}, "notes_on_the_results": {"notes": ["Without the coupling, neither edge is a threefold level that lies clear of the other bands, so no split-off energy is given."]}, "run_times": {"this_property": ["r²SCAN single point (14 atoms, 24 k-points): 12 s on 4 vCPUs (Intel Xeon).", "r²SCAN single point (14 atoms, 120 k-points): 6 s on 16 vCPUs (AMD EPYC).", "r²SCAN single point with band energies (14 atoms, 24 k-points, bands at 75 k-points): 20 s on 16 vCPUs (Intel Xeon).", "r²SCAN single point with band energies, 3 runs (14 atoms, 24 k-points): from 18 s (bands at 20 k-points) to 20 s (bands at 10 k-points) on 4 vCPUs (Intel Xeon), summing to 58 s.", "r²SCAN+SOC single point with band energies (14 atoms, 24 k-points, with a search for the band edges over many further k-points): 11 s on 16 vCPUs (AMD EPYC).", "Together these used 15 vCPU-minutes."]}}